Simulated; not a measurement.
{"formula": "Ca2Au6Al3", "space_group": "R-3c", "property": "electric field gradients and quadrupole couplings", "method": {"name": "r²SCAN", "program": "dft", "known_error": "These runs use's own PAW data, which differ from the ground state's."}, "notes": ["The gradients are for atoms at rest. Vzz is the tensor's principal value of largest size. A coupling is the size of eQVzz/h, for the isotope's tabulated quadrupole moment Q (Stone, IAEA, INDC(NDS)-0833, 2021).", "Spin–orbit coupling is left out, which can move the gradients at and beside Au. In our tests it moved some heavy elements' by next to nothing, and Bi's in Bi₂Se₃ by over half."], "caution": "Some of these results are doubtful; see the notes after them.", "structure": {"cell": {"a": 8.273, "c": 21.89}, "sites": [["Ca", "12c", 0, 0, 0.0884], ["Au", "36f", 0.0191, 0.3726, 0.3497], ["Al", "18e", 0.2002, 0, 0.25]], "relaxed_in": "r²SCAN", "starting_structure": "a calculated one from the Open Quantum Materials Database"}, "values": {"sites": {"Ca": {"Vzz_1e21_V_per_m2": 1.05, "asymmetry": 0.0, "isotope": "43Ca", "quadrupole_coupling_size_MHz": 1.04, "highest_NQR_line_MHz": 0.223}, "Au": {"Vzz_1e21_V_per_m2": 19.3, "asymmetry": 0.62, "Vzz_axis": "at 67° to its shortest bond (to Al)", "isotope": "197Au", "quadrupole_coupling_size_MHz": 256, "highest_NQR_line_MHz": 136}, "Al": {"Vzz_1e21_V_per_m2": 1.96, "asymmetry": 0.96, "isotope": "27Al", "quadrupole_coupling_size_MHz": 6.95, "highest_NQR_line_MHz": 1.85}}}, "ground_state": {"method": "r²SCAN", "program": "dft", "energy_above_hull_meV_per_atom": 0, "magnetic_order": "none"}, "notes_on_the_results": {"notes": ["By Löwdin's projections in the DFT code, Au's d orbitals hold 9.66 electrons, and dxy + dx²−y² − (dxz + dyz)/2 − dz² is −0.05, with z along the axis of Vzz. These counts move charge from anions to cations, so they compare only between sites with like neighbours, and to about 0.03 electron. A positive imbalance makes Vzz more positive, but uneven p orbitals, which aren't counted, often outweigh it.", "The gradient at Au is less sure than the known error says. Those of linear gold(I) were 11 to 38% too small, and those of square-planar gold(III) up to 1.9 mm/s off, most of all where the measured one is near zero.", "At Ca and Al, a coarser mesh of k-points may change the gradient by up to a quarter, or by 0.04 × 10²¹ V/m² where it is small.", "Where the asymmetry is near 1, Vzz's sign and axis say little."]}, "run_times": {"this_property": ["r²SCAN single point with electric field gradients (22 atoms, 448 k-points): 1.8 min on 4 vCPUs (Intel Xeon).", "r²SCAN single point with electric field gradients on a coarser k-mesh as a check (22 atoms, 6×6×6 k-mesh): 55 s on 4 vCPUs (Intel Xeon).", "r²SCAN single point (22 atoms, 6×6×6 k-mesh): 25 s on 16 vCPUs (Intel Xeon).", "Together these used 18 vCPU-minutes."]}}